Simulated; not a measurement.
{"formula": "V", "space_group": "Fd-3m", "property": "optical response and colour of a metal", "method": {"name": "r²SCAN", "program": "dft", "known_error": "In our tests on 21 metals, its reflectance near 633 nm missed the measured one by 4 percentage points in the median, but by 19 to 28 in copper, TiN and AuAl₂, and in an earlier test by 38 in VN."}, "notes": ["The spectrum is that of independent particles, without local fields or spin–orbit coupling. The free electrons' damping isn't calculated, but taken as 0.1 eV. The transitions between bands are smeared by 0.1 eV, and their lifetimes, which would smooth peaks and dips, are left out.", "A reflectance is a flat surface's at normal incidence, and the colour is that of its mirror reflection in daylight. They and ε are means over polarisations. The film is free-standing and has that mean ε, and the sunlight is AM1.5G. The sphere is far smaller than the wavelength, and a value for a range is a mean over photon energy. The dip is the lowest clear local minimum from 390 to 750 nm, and its place is only rough.", "These are the figures of the magnetic order that is given, and can change much with that order. The plasma energy and colour can be far off if the moments are false.", "The lowest plasmon is taken as the first energy at which ε₁ rises through zero with an ε₂ under 2, or under 5 if that zero is sharp. The strongest peak of energy loss can lie far higher. Over 8 eV ε₁ often grazes zero, so the plasmon can be many eV wide, and another zero could have counted. Its energy hasn't been tested against measurement.", "The remaining notes are on the crystal's structure and ground state.", "r²SCAN can give a metal moments that are too large, or that the real one lacks, and can choose the wrong order."], "caution": "The crystal's structure or ground state is in some doubt; see the notes after the results.", "values": {"unscreened_plasma_energy_of_free_electrons_eV": 3.23, "lowest_plasmon_eV": 10.72, "interband_onset_eV": null, "reflectance_percent": {"450 nm": 52, "550 nm": 69, "633 nm": 69, "650 nm": 68}, "permittivity_at_633_nm": {"ε1": -4.6, "ε2": 50}, "dip_in_reflectance": {"wavelength_nm": 440, "reflectance_percent": 52}, "interband_ε2": {"0.5 eV": 45, "0.75 eV": 43, "1 eV": 44, "1.25 eV": 49, "1.5 eV": 51, "2 eV": 48, "3 eV": 22, "5 eV": 9.2}, "plasmonic_quality_−ε1/ε2_at_633_nm": 0.09, "colour_CIELAB": {"L*": 86, "a*": -2, "b*": 12, "C*": 12}, "sunlight_absorbed_by_an_opaque_piece_percent": 36, "daylight_through_a_10_nm_film_percent": 12, "absorption_of_a_small_sphere_in_water_um2_per_um3": {"400 to 700 nm": 10, "700 to 1350 nm": 2.5}, "mean_interband_ε2_from_800_to_2500_nm": 46}, "measured": ["Measured on V (Im-3m): plasma energy 4.9 eV (295 K, Drude fit).", "Measured on V (Im-3m): plasma energy 5.16 eV (Drude fit by eye to infrared optical constants)."], "structure": {"origin_choice": 2, "cell": {"a": 6.912}, "sites": [["V", "8a", 0.125, 0.125, 0.125], ["V", "16d", 0.5, 0.5, 0.5]], "relaxed_in": "r²SCAN", "starting_structure": "a calculated one from the Alexandria database"}, "ground_state": {"method": "r²SCAN", "program": "dft", "energy_above_hull_meV_per_atom": 107, "magnetic_order": "antiferromagnetic"}, "notes_on_the_results": {"notes": ["The mean ε₁ first rises through zero at 0.56 eV, but with an ε₂ of 45 that is too damped to count as a plasmon. The lowest zero that is sharp, or has little loss, is the plasmon at 10.72 eV.", "Up to 8 eV, the mean ε₂ of the transitions between bands has local peaks of 53 at 1.4 eV and 26 at 3.6 eV. It is already over 1 at 0.3 eV, the lowest energy that is looked at, so no onset is given. A clear window, in which it stays under 1 just above the plasmon, is looked for only where the plasmon lies under 5 eV.", "Between 0.5 and 5 eV, a small sphere of it in water absorbs with its most prominent peak at 2.72 eV, where its cross-section for each volume is 16 μm² per μm³ and ε is −1.1 + 18i. By 5 eV that cross-section has risen further, to 41. The sphere's plasmon needs ε₁ near −3.5 and a small ε₂.", "The remaining notes are on the crystal's structure and ground state.", "Another structure of this formula, a measured one (COD 4302557) in space group Im-3m, lies 107 meV per atom below the crystal."]}, "run_times": {"this_property": ["r²SCAN single point with independent-particle optics (6 atoms, 10×10×10 k-mesh, 97 bands, k·p interpolation between the k-points, spin-polarised): 2.2 min on 4 vCPUs (AMD EPYC)."]}}